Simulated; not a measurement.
{"formula": "YIrIn2", "space_group": "Cmcm", "property": "orbital make-up of the electronic states", "method": {"name": "r²SCAN, with Löwdin's projections of the states", "program": "our DFT code", "known_error": "In our tests on 61 crystals, our DFT code and VASP agreed within 0.05 eV on a centre and 1 point on a share nine times in ten, but another choice of orbitals often changes a share by 10 to 60% of itself, and typically moves a centre by 0.1 eV, or by 0.3 for an early metal's d and 0.7 for a metal's p."}, "notes": ["Our DFT code projects the states on free atoms' orbitals, made orthogonal by Löwdin's method, and our own script averages over energy, so counts and shares are approximate.", "A shell's centre is the mean energy of the middle 80% of its filled states, over all its element's atoms, and its marks are the means around their 10% and 90% points. Its count includes its share of the bonds, so a formally empty shell has one too.", "Energies are from the Fermi level, and states are counted down to −12 eV, or −17 for Y 4d, In 5s and In 5p. A shell may have gaps between its marks, so its centre is a mean and needn't be a level. Weight in a distant band can pull a mark far out, and the centre too.", "Densities of states are of both spins, and are converged to about 5%, except beside narrow peaks and in dips. Those at the Fermi level are averaged over about 0.1 eV, so beside a steep edge they take in its tail.", "The rest of the states lies in shells that aren't named, such as most elements' outer s, or in no orbital, as between the atoms. Most metals' empty p shells aren't projected on, so their neighbours' counts and shares take in part of that weight.", "The d shell of Y is wide enough to take in part of the neighbours' states, so its weight in the filled states and at the Fermi level can be too high.", "These states are calculated without spin–orbit coupling, which would split In 5p and Ir 5d."], "structure": {"cell": {"a": 4.304, "b": 10.226, "c": 7.94}, "sites": [["Y", "4c", 0, 0.0708, 0.25], ["Ir", "4c", 0, 0.7797, 0.25], ["In", "8f", 0, 0.3566, 0.0505]], "relaxed_in": "r²SCAN", "starting_structure": "a calculated one from the Alexandria database"}, "values": {"filled_shells": {"Y 4d": {"electrons_per_atom": 2.0, "centre_eV": -2.59, "lower_mark_eV": -6.2, "upper_mark_eV": -0.4}, "Ir 5d": {"electrons_per_atom": 8.2, "centre_eV": -2.44, "lower_mark_eV": -4.0, "upper_mark_eV": -1.1}, "In 5s": {"electrons_per_atom": 1.1, "centre_eV": -6.16, "lower_mark_eV": -8.6, "upper_mark_eV": -2.1}, "In 5p": {"electrons_per_atom": 2.2, "centre_eV": -3.13, "lower_mark_eV": -6.9, "upper_mark_eV": -0.5}}, "states_at_the_fermi_level_per_eV_per_atom": 0.56, "mean_states_per_eV_per_atom_in_ranges_from_the_fermi_level": {"−1.5 to 0 eV": 0.57, "−0.3 to 0 eV": 0.51, "0 to 0.3 eV": 0.53, "0 to 1.5 eV": 0.36}, "shares_at_the_fermi_level_percent": {"In 5p": 39, "Y 4d": 31, "Ir 5d": 18, "In 5s": 4, "the rest": 8}, "states_at_the_fermi_level_per_eV_per_atom_of_its_element": {"Y 4d": 0.69, "Ir 5d": 0.41, "In 5s": 0.043, "In 5p": 0.44}}, "ground_state": {"method": "r²SCAN", "program": "our DFT code", "energy_above_hull_meV_per_atom": 0, "magnetic_order": "none"}, "notes_on_the_results": {"notes": ["Within 1.5 eV of the Fermi level the density of states, per eV and atom and averaged over about 0.1 eV, is highest (0.72) at −1.20 eV. Within 1.5 eV of the Fermi level it is lowest (0.19) at +1.20 eV."]}, "run_times": {"this_property": ["Our DFT code, r²SCAN single point with density of states (8 atoms, 405 k-points, 2,601-point k-mesh for the density of states): 25 s on 16 vCPUs (AMD EPYC)."]}}